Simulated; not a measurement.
{"formula": "GdAgGe", "space_group": "P-62m", "property": "relaxed structure and ground state", "method": {"name": "PBE0", "program": "dft", "in_general": "The crystal is relaxed with density functional theory in a plane-wave PAW code, using PBE0, a hybrid functional with a quarter of exact exchange, with spin. DFT starts from a learned potential's guess (PET-MAD or PET-OMat) where that lies near the starting structure, and from the starting structure too where the guess goes far. A few collinear magnetic orders are tried wherever a moment survives, and the relaxation keeps the starting symmetry unless such an order lowers it. All this is at 0 K, for perfectly ordered crystals, without zero-point energy, spin–orbit coupling, a Hubbard U or long-range dispersion forces. Here r²SCAN relaxes each crystal first and searches its magnetic orders. PBE0 then relaxes it again on a coarser k-mesh, and its energy is corrected to the usual mesh by the change that r²SCAN shows between the two. In HSE06, where we tested it, that leaves an error of about 2 meV per atom in an insulator, and up to 20 in a metal. Where both functionals give a crystal no moments and a gap of over 0.15 eV, and r²SCAN shows that the coarser mesh displaces its structure, that is corrected in the same way."}, "notes": ["PBE0 began from r²SCAN's result, and ran on a coarser k-mesh. Its energy is corrected to the usual mesh by the change that r²SCAN shows between the two, which in a metal leaves it uncertain by 5 to 20 meV per atom."], "caution": "Some of these results are doubtful; see the notes after them.", "structure": {"cell": {"a": 7.208, "c": 4.254}, "sites": [["Gd", "3f", 0.4161, 0, 0], ["Ag", "3g", 0.7503, 0, 0.5], ["Ge", "1a", 0, 0, 0], ["Ge", "2d", "1/3", "2/3", 0.5]], "relaxed_in": "PBE0", "starting_structure": "a measured one from the Crystallography Open Database", "before_relaxation": {"space_group": "P-62m", "cell": {"a": 7.165, "c": 4.234}, "sites": [["Gd", "3f", 0.4167, 0, 0], ["Ag", "3g", 0.7513, 0, 0.5], ["Ge", "1a", 0, 0, 0], ["Ge", "2d", "1/3", "2/3", 0.5]]}}, "values": {"volume_Å3_per_atom": 21.26, "density_g_per_cm3": 8.79, "formation_energy_eV_per_atom": -0.698, "magnetic_order": "antiferromagnetic", "net_spin_moment_μB_per_formula_unit": 0.0, "largest_atomic_spin_moment_μB": 7.1}, "measured": ["Measured at an unlisted temperature: a = 7.165 Å and c = 4.234 Å (Gibson et al., Journal of Alloys and Compounds, 1996; COD 1509361). The relaxed volume is 1.7% larger. In the measured cell, the relaxed fractional coordinates put every atom within 0.01 Å of its measured place."], "notes_on_the_results": {"notes": ["Relaxed GdAgGe: space group P-62m, 9 atoms in the primitive cell, 21.26 Å³ per atom, 8.79 g/cm³", "Neighbours: Gd has 5 Ge (1 at 3.00 and 4 at 3.04 Å), 6 Ag (2 at 3.21 and 4 at 3.37 Å) and 4 Gd at 3.75 Å. Ag has 4 Ge (2 at 2.75 and 2 at 2.79 Å), 2 Ag at 3.12 Å and 6 Gd (2 at 3.21 and 4 at 3.37 Å). Ge1 has 6 Ag at 2.79 Å and 3 Gd at 3.00 Å. Ge2 has 3 Ag at 2.75 Å and 6 Gd at 3.04 Å.", "Formation energy: −0.698 eV per atom, from ferromagnetic hcp Gd (space group P6_3/mmc), fcc Ag (space group Fm-3m) and Ge (space group Fd-3m).", "Magnetism: undecided, since the lowest states are too close to rank with confidence. One has a net moment of 2.4 μB per formula unit, and the results here are for another, which is antiferromagnetic, with no net moment. That doubt is from r²SCAN's search. Spins are opposed in 1/3 of the Gd–Gd pairs at 3.75 Å and in none at 4.25 Å. The spins form (100) layers 1.1 to 2.6 Å apart, three up and three down. The moments within atomic spheres, whose radii are about 0.4 of each atom's shortest bond and so grow with it, are Gd ±7.10; Ge2 ±0.06 and ±0.02 μB. r²SCAN searched the magnetic orders from nine collinear starts, and its best with opposed spins was then relaxed in PBE0, as were parallel spins. In PBE0 it lies 11.2 meV per Gd below them, give or take 60 on these k-meshes, which is too little to rank them. The order that can't be ranked against this one has a net moment. In r²SCAN itself, the best order with opposed spins lies 11.0 meV per Gd below parallel spins.", "r²SCAN had relaxed the crystal to 21.10 Å³ per atom.", "Band gap (PBE0): not settled. The run ends with no gap, but an unscreened hybrid keeps a slight overlap of bands that its start had, so a gap of a few tenths of an eV isn't ruled out."]}, "run_times": {"this_calculation": ["r²SCAN single point, 12 runs (spin-polarised): from 15 s (9 atoms, 225 k-points, light settings) to 2.1 min (18 atoms, 32 k-points) on 4 vCPUs, summing to 8.9 min.", "r²SCAN single point, 9 runs (spin-polarised): from 26 s (9 atoms, 576 k-points) to 80 s (18 atoms, 288 k-points) on 16 vCPUs, summing to 6.9 min.", "r²SCAN relaxation (9 atoms, 225 k-points, spin-polarised, 4 steps): 19 s on 16 vCPUs (AMD EPYC).", "PBE0 single point, 2 runs (18 atoms, 32 k-points, spin-polarised): 7.2 to 14 min each on 32 vCPUs (AMD EPYC).", "PBE0 single point, 2 runs (9 atoms, 4×4×4 k-mesh, spin-polarised): 95 s to 2.5 min each on 16 vCPUs (AMD EPYC).", "PBEsol+U single point, 4 runs (spin-polarised): from 5 s (9 atoms, 16 k-points) to 21 s (18 atoms, 6 k-points) on 4 vCPUs (AMD EPYC), summing to 44 s.", "PBEsol+U search for the lowest filling of the orbitals, 2 runs (spin-polarised, light settings): 7 s (9 atoms, 16 k-points) and 1.7 min (18 atoms, 6 k-points) on 4 vCPUs (AMD EPYC).", "PBE0 relaxation (18 atoms, 32 k-points, spin-polarised, 4 steps): 18 min on 32 vCPUs (AMD EPYC).", "PBE0 relaxation (9 atoms, 4×4×4 k-mesh, spin-polarised, 4 steps): 3.6 min on 16 vCPUs (AMD EPYC).", "Together these used 26 vCPU-hours."]}}